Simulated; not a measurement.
{"formula": "Sc2GaAs", "space_group": "Cmcm", "property": "orbital make-up of the electronic states", "method": {"name": "r²SCAN, with Löwdin's projections of the states", "program": "our DFT code", "known_error": "In our tests on 61 crystals, our DFT code and VASP agreed within 0.05 eV on a centre and 1 point on a share nine times in ten, but another choice of orbitals often changes a share by 10 to 60% of itself, and typically moves a centre by 0.1 eV, or by 0.3 for an early metal's d and 0.7 for a metal's p."}, "notes": ["Our DFT code projects the states on free atoms' orbitals, made orthogonal by Löwdin's method, and our own script averages over energy, so counts and shares are approximate.", "A shell's centre is the mean energy of the middle 80% of its filled states, over all its element's atoms, and its marks are the means around their 10% and 90% points. Its count includes its share of the bonds, so a formally empty shell has one too.", "Energies are from the Fermi level, and states are counted down to −17 eV. A shell may have gaps between its marks, so its centre is a mean and needn't be a level. Weight in a distant band can pull a mark far out, and the centre too.", "Densities of states are of both spins, and are converged to about 5%, except beside narrow peaks and in dips. Those at the Fermi level are averaged over about 0.1 eV, so beside a steep edge they take in its tail.", "The rest of the states lies in shells that aren't named, such as most elements' outer s, or in no orbital, as between the atoms. Most metals' empty p shells aren't projected on, so their neighbours' counts and shares take in part of that weight.", "The d shell of Sc is wide enough to take in part of the neighbours' states, so its weight in the filled states and at the Fermi level can be too high."], "structure": {"cell": {"a": 3.957, "b": 21.218, "c": 3.883}, "sites": [["Sc", "4c", 0, 0.0641, 0.25], ["Sc", "4c", 0, 0.3153, 0.25], ["Ga", "4c", 0, 0.4612, 0.25], ["As", "4c", 0, 0.1879, 0.25]], "relaxed_in": "r²SCAN", "starting_structure": "a calculated one from the Alexandria database"}, "values": {"filled_shells": {"Sc 3d": {"electrons_per_atom": 1.8, "centre_eV": -2.1, "lower_mark_eV": null, "upper_mark_eV": -0.4}, "Ga 4s": {"electrons_per_atom": 1.1, "centre_eV": -6.44, "lower_mark_eV": -8.7, "upper_mark_eV": -2.9}, "Ga 4p": {"electrons_per_atom": 2.6, "centre_eV": -2.23, "lower_mark_eV": null, "upper_mark_eV": -0.7}, "As 4s": {"electrons_per_atom": 1.6, "centre_eV": -10.97, "lower_mark_eV": -11.6, "upper_mark_eV": -9.9}, "As 4p": {"electrons_per_atom": 4.1, "centre_eV": -2.88, "lower_mark_eV": -4.3, "upper_mark_eV": -1.6}}, "states_at_the_fermi_level_per_eV_per_atom": 0.43, "mean_states_per_eV_per_atom_in_ranges_from_the_fermi_level": {"−1.5 to 0 eV": 0.48, "−0.3 to 0 eV": 0.32, "0 to 0.3 eV": 0.56, "0 to 1.5 eV": 0.56}, "shares_at_the_fermi_level_percent": {"Sc 3d": 79, "Ga 4p": 14, "As 4p": 3, "Ga 4s": 1, "the rest": 4}, "states_at_the_fermi_level_per_eV_per_atom_of_its_element": {"Sc 3d": 0.68, "Ga 4s": 0.013, "Ga 4p": 0.23, "As 4s": 0.001, "As 4p": 0.045}}, "ground_state": {"method": "r²SCAN", "program": "our DFT code", "energy_above_hull_meV_per_atom": 8, "magnetic_order": "none"}, "notes_on_the_results": {"notes": ["Part of Sc 3d lies far down, among the s bands, which pull its lower mark down to −6.3 eV, so that isn't given as a value.", "Part of Ga 4p lies far down, among the s bands, which pull its lower mark down to −6.3 eV, so that isn't given as a value.", "Within 1.5 eV of the Fermi level the density of states, per eV and atom and averaged over about 0.1 eV, is highest (1.13) at +1.45 eV. Within 1.5 eV of the Fermi level it is lowest (0.28) at −0.30 eV."]}, "run_times": {"this_property": ["Our DFT code, r²SCAN single point with density of states (8 atoms, 9×9×9 k-mesh, 17×17×17 k-mesh for the density of states): 36 s on 16 vCPUs (AMD EPYC)."]}}